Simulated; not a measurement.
{"formula": "Hf2CoRhSb2", "space_group": "Pm", "property": "spin–orbit splittings at the band edges", "method": {"name": "r²SCAN with spin–orbit coupling", "program": "dft", "known_error": "In our tests on 11 semiconductors with no atom heavier than tellurium, r²SCAN's split-off energies were typically 5% under the measured ones (in Carrier and Wei, arXiv:cond-mat/0403409), while its gaps are usually too narrow, and its spin splittings have had only one test against measurement (Sakano et al., arXiv:1205.3005)."}, "notes": ["The bands, and so the gap, were made self-consistent with spin–orbit coupling, with no atom moved.", "Coordinates of k are in the reciprocal axes of the conventional cell.", "The remaining notes are on the crystal's structure and ground state.", "r²SCAN puts the magnetic metals Cr, Fe and Co too low in energy beside many of their compounds, so one that has been made can seem unstable, most of all where that element is among its competing phases."], "caution": "The crystal's structure or ground state is in some doubt; see the notes after the results.", "structure": {"cell": {"a": 7.542, "b": 4.346, "c": 14.427, "beta": 99.87}, "sites": [["Hf", "1a", 0, 0, 0], ["Hf", "1a", 0.2437, 0, 0.7507], ["Hf", "1a", 0.4927, 0, 0.5021], ["Hf", "1a", 0.7469, 0, 0.2442], ["Hf", "1b", 0.0043, 0.5, 0.5034], ["Hf", "1b", 0.2463, 0.5, 0.2444], ["Hf", "1b", 0.5009, 0.5, 0.0029], ["Hf", "1b", 0.7574, 0.5, 0.7548], ["Co", "1a", 0.186, 0, 0.565], ["Co", "1a", 0.6872, 0, 0.062], ["Co", "1a", 0.9397, 0, 0.8154], ["Co", "1b", 0.1864, 0.5, 0.0612], ["Rh", "1a", 0.4334, 0, 0.3096], ["Rh", "1b", 0.4369, 0.5, 0.8145], ["Rh", "1b", 0.6868, 0.5, 0.5657], ["Rh", "1b", 0.9363, 0.5, 0.3101], ["Sb", "1a", 0.1237, 0, 0.3797], ["Sb", "1a", 0.3715, 0, 0.1191], ["Sb", "1a", 0.633, 0, 0.8787], ["Sb", "1a", 0.8815, 0, 0.6297], ["Sb", "1b", 0.1202, 0.5, 0.8782], ["Sb", "1b", 0.3669, 0.5, 0.6253], ["Sb", "1b", 0.6241, 0.5, 0.3756], ["Sb", "1b", 0.8733, 0.5, 0.1193]], "relaxed_in": "r²SCAN", "starting_structure": "a calculated one from the Open Quantum Materials Database"}, "values": {"r²SCAN_gap_without_the_coupling_eV": 0.95, "r²SCAN_gap_with_the_coupling_eV": 0.93, "valence_top_at": "near k = (0, 0, 0.08)", "conduction_bottom_at": "zone-boundary point k = (0.5, 0.5, −0.5)", "valence_spin_splitting_meV": 5, "valence_spin_splitting_coefficient_α_eV_Å": 0.08, "conduction_spin_splitting_meV": 0, "conduction_spin_splitting_coefficient_α_eV_Å": 0.05}, "ground_state": {"method": "r²SCAN", "program": "dft", "energy_above_hull_meV_per_atom": 13, "magnetic_order": "none"}, "notes_on_the_results": {"notes": ["Without the coupling, neither edge is a threefold level that lies clear of the other bands, so no split-off energy is given.", "Spins at the valence edge: the band's two branches lie 5.4 meV apart. The edge lies 0.037 Å⁻¹ from Γ, where time reversal makes them meet, and under 1 meV higher than the band there. Near Γ they part by 2αk, with a linear coefficient α of 0.08 eV Å roughly along [0 0 1], 0.06 along [0 1 0], and next to nothing at right angles to both. The spins turn the opposite way to k as k goes round the point, in Dresselhaus's pattern. Their component along any one axis makes up at most 73% of their squared length, with each direction of k weighted by its splitting squared. But the spin–orbit field that splits the branches keeps less to one axis than the spins do, since they follow it more fully along some axes than along others. The field's share, which is the largest α² over the sum of α² along α's three principal axes, is 59%, and counts as the overall share. Rashba's pattern makes up 5% of the spins' squared length, with the same weights.", "Spins at the conduction edge: the band's two branches lie within 1 meV of each other. Near the zone-boundary point k = (0.5, 0.5, −0.5) they part by 2αk, with a linear coefficient α of 0.05 eV Å roughly across [3 0 1] and next to nothing along it. The spins turn the opposite way to k as k goes round the point, in Dresselhaus's pattern. Their component along any one axis makes up at most 53% of their squared length, with each direction of k weighted by its splitting squared. Rashba's pattern makes up 0% of the spins' squared length, with the same weights.", "The remaining notes are on the crystal's structure and ground state.", "Without spin–orbit coupling, a narrow gap in r²SCAN of a compound of Sb, Te, Hg or Tl can be too wide as well as too narrow."]}, "run_times": {"this_property": ["r²SCAN+SOC single point with band energies (24 atoms, 36 k-points, with a search for the band edges over many further k-points): 9.8 min on 16 vCPUs (Intel Xeon)."]}}